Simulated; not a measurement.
{"formula": "C5N5S3Cl", "space_group": "P2_1/c", "property": "Bader charges", "method": {"name": "r²SCAN+rVV10, with Bader's analysis of the density", "program": "our DFT code", "known_error": "In our tests on over 100 crystals, our DFT code's and VASP's mean charges of an element differed by 0.01 e in the median, and by about 0.3 e at most, in perchlorates, where our DFT code's match a calculation with all the electrons."}, "notes": ["Sites are numbered by element in the order of the structure's list, and are given only where an element's atoms differ by 0.05 e or more.", "A Bader charge is not an oxidation state: in a salt it's usually smaller, and in an alloy it also counts how the atoms share the space.", "Our own script averages the atoms' charges, and gives any maximum of the density on a bond between two like atoms of a non-metal or metalloid to those atoms."], "caution": "The crystal's structure or ground state is in some doubt; see the notes after the results.", "structure": {"cell": {"a": 10.795, "b": 6.05, "c": 13.628, "beta": 89.86}, "sites": [["C", "4e", 0.1929, 0.019, 0.2924], ["C", "4e", 0.2036, 0.5401, 0.4434], ["C", "4e", 0.2093, 0.2088, 0.3509], ["C", "4e", 0.2357, 0.0136, 0.6038], ["C", "4e", 0.2616, 0.6826, 0.0465], ["N", "4e", 0.1797, 0.6382, 0.7453], ["N", "4e", 0.1761, 0.7261, 0.4916], ["N", "4e", 0.3125, 0.0625, 0.946], ["N", "4e", 0.3191, 0.106, 0.6575], ["N", "4e", 0.3158, 0.2487, 0.8942], ["S", "4e", 0.0953, 0.097, 0.8711], ["S", "4e", 0.4138, 0.7286, 0.5614], ["S", "4e", 0.4549, 0.5111, 0.1562], ["Cl", "4e", 0.0888, 0.1198, 0.6002]], "relaxed_in": "r²SCAN+rVV10", "starting_structure": "a measured one from the Crystallography Open Database"}, "values": {"mean_charges_e": {"C": 0.79, "N": -1.04, "S": 0.47, "Cl": -0.16}, "charges_of_unlike_sites_e": {"C1": 0.99, "C2": 1.02, "C3": 0.54, "C4": 0.86, "C5": 0.57, "N1": -1.23, "N2": -1.3, "N3": -0.69, "N4": -1.35, "N5": -0.66, "S1": 0.42, "S2": 0.28, "S3": 0.72}, "mean_basin_volumes_Å3": {"C": 7.8, "N": 16.2, "S": 24.5, "Cl": 27.1}}, "ground_state": {"method": "r²SCAN+rVV10", "program": "our DFT code", "energy_above_hull_meV_per_atom": 357, "magnetic_order": "none"}, "notes_on_the_results": {"notes": ["The remaining notes are on the crystal's structure and ground state.", "In our tests on crystals of molecules, so narrow a gap in r²SCAN+rVV10 was typically 25 to 40% narrower than HSE06's, which may itself be too narrow."]}, "run_times": {"this_property": ["Our DFT code, r²SCAN+rVV10 single point with Bader charges (56 atoms, 48 k-points): 52 s on 16 vCPUs (Intel Xeon)."]}}